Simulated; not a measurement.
{"formula": "Bi2PoO4Se", "space_group": "P4/mmm", "property": "spin–orbit splittings at the band edges", "method": {"name": "r²SCAN with spin–orbit coupling", "program": "dft", "known_error": "In our tests on 11 semiconductors with no atom heavier than tellurium, r²SCAN's split-off energies were typically 5% under the measured ones (in Carrier and Wei, arXiv:cond-mat/0403409), while its gaps are usually too narrow, and its spin splittings have had only one test against measurement (Sakano et al., arXiv:1205.3005)."}, "notes": ["The bands, and so the gap, were made self-consistent with spin–orbit coupling, with no atom moved.", "The crystal has an inversion, which with time reversal keeps every level twofold, so no band's spins are split.", "The remaining notes are on the crystal's structure and ground state.", "Nearly all the compounds of Po from which the hull is built are copies of like elements' compounds, so a missing competing phase is likelier than usual.", "The ground state's two gaps alone don't show whether spin–orbit coupling has inverted the bands.", "Without spin–orbit coupling, the gap in r²SCAN of a compound of Pb, Bi or Po can be far wider than the real one, as it is in PbTe and Bi₂Te₃.", "With spin–orbit coupling a gap in r²SCAN is usually too narrow, unless the bands are inverted, so it needn't be nearer the real one than the gap without."], "caution": "Some of these results are doubtful; see the notes after them.", "structure": {"cell": {"a": 3.877, "c": 8.879}, "sites": [["Bi", "2g", 0, 0, 0.2957], ["Po", "1c", 0.5, 0.5, 0], ["O", "4i", 0, 0.5, 0.1526], ["Se", "1d", 0.5, 0.5, 0.5]], "relaxed_in": "r²SCAN", "starting_structure": "a guess, made by putting other elements into another crystal's structure, with its cell estimated from like compounds, by learned potentials and a fit to DFT's volumes"}, "values": {"r²SCAN_gap_without_the_coupling_eV": 0.94, "r²SCAN_gap_with_the_coupling_eV": 0.62, "valence_top_at": "R", "conduction_bottom_at": "Γ", "valence_spin_splitting_meV": 0, "valence_spin_splitting_coefficient_α_eV_Å": 0, "conduction_spin_splitting_meV": 0, "conduction_spin_splitting_coefficient_α_eV_Å": 0}, "ground_state": {"method": "r²SCAN", "program": "dft", "energy_above_hull_meV_per_atom": 27, "magnetic_order": "none"}, "notes_on_the_results": {"notes": ["In so narrow a gap the coupling may have inverted the bands, which this calculation doesn't check.", "Without the coupling, neither edge is a threefold level that lies clear of the other bands, so no split-off energy is given."]}, "run_times": {"this_property": ["r²SCAN+SOC single point with band energies (8 atoms, 72 k-points, with a search for the band edges over many further k-points): 1.8 min on 16 vCPUs (Intel Xeon)."]}}